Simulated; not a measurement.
{"formula": "La3YO6", "space_group": "Ia-3", "property": "point defect", "of": {"defect": "Zr on Y's site"}, "method": {"name": "r²SCAN supercell at one k-point, searched from several starting structures in PBEsol, corrected for its size, and set against HSE06's band edges, with the energies of the states that are stable or nearly so from a larger supercell of 160 atoms", "program": "VASP 6.6.1, with our DFT code for the band edges and the permittivity, and pydefect 0.10.1 for the correction", "known_error": "Twenty donors' levels were 0.15 eV from measured ones on average, but the seven deeper than 0.1 eV were 0.4 off and the worst 1.4; formation energies were 0.5 eV off for Schottky and Frenkel pairs, nearly all in halides, and a like calculation of neutral oxygen vacancies was 0.8 eV off; those tests had no larger supercell."}, "notes": ["Charges from +1 to −1 were calculated, in a supercell of 80 atoms whose images lie 11.2 Å apart. There, at one mean-value k-point, away from Γ, VASP relaxed nine defect structures with PBEsol, and then, with r²SCAN, the best at each charge that the defect held. A relaxation stops, often at its first step in the second functional, once it is predicted to gain under 4 meV more in the first or 8 meV in the second, and that gain is counted. One that runs out of steps may have up to 50 meV left. The size correction (after Kumagai and Oba) uses a static permittivity of 16.4.", "The remaining notes are on the crystal's structure and ground state.", "The gap in r²SCAN is typically 20 to 30% too narrow, by our tests."], "caution": "Some of these results are doubtful; see the notes after them.", "structure": {"cell": {"a": 11.192}, "sites": [["La", "24d", 0.2815, 0, 0.25], ["Y", "8a", 0, 0, 0], ["O", "48e", 0.0954, 0.1343, 0.6266]], "relaxed_in": "r²SCAN", "starting_structure": "an ordered model of a disordered alloy, made by putting other elements into a structure from the Materials Project or the Crystallography Open Database and relaxing it with the learned potential PET-OMat"}, "values": {"host_band_gap_eV": 4.52, "stable_charges": [1, 0], "further_charges_may_be_stable": true, "transition_levels": [{"charges": "+1/0", "above_valence_band_eV": null, "below_conduction_band_eV": null}], "formation_energy_with_fermi_level_at_valence_band_top_eV": {"+1": -3.58, "0": null}, "formation_energy_with_fermi_level_in_mid_gap_eV": -1.32, "growth_for_these_energies": {"favours_the_defect": "most", "chemical_potentials_from_elements_at_0_K_eV": {"Zr": -0.09, "Y": -0.98}, "in_equilibrium_with": ["the phases into which the crystal would decompose, in its place", "solid La₂O₃ from the Materials Project", "solid Y₂O₃ from the Materials Project", "solid Zr₃O from the Materials Project", "solid La₂Zr₂O₇ from the Materials Project"]}}, "ground_state": {"method": "r²SCAN", "program": "our DFT code", "energy_above_hull_meV_per_atom": 23, "magnetic_order": "none"}, "notes_on_the_results": {"notes": ["Aligned by the mean electrostatic potential, HSE06's valence-band top lies 0.69 eV below r²SCAN's, and its conduction-band bottom 0.33 eV above r²SCAN's, whose gap is 3.50 eV with the supercell's settings. Unless it is said below, a deep level stays put while those edges move, so its depth changes by that edge's shift.", "With r²SCAN, VASP also relaxed the states that are stable or nearly so in a larger supercell, of 160 atoms whose images lie 15.8 Å apart, and corrected them likewise. That changed their energies by −0.02 eV at +1. The results include those changes, while the structures and any other state's energy are the first cell's. Counting from the valence-band top, the first cell alone gave (+1/0) not settled.", "The level (+1/0) isn't settled: at a charge of 0, the search for a trapped electron found only one that has at most a quarter of its orbital on any one atom, and whose depth this method can't give. It isn't known whether the defect can turn negative.", "At a charge of +1, it has 6 O at 2.16 Å, where Y had 6 O at 2.33 Å.", "These energies put the crystal 23 meV per atom above its competing phases of other formulas, which is within the functional's error, so it is taken as level with them, which narrows the chemical potentials' range or fixes them.", "Where Zr has a partly filled d or f shell, its levels are less sure, since r²SCAN misplaces such a shell. Much of the conduction-band bottom lies on La, whose 4f levels r²SCAN misplaces, so the defect's levels are less sure than usual. At a charge of −1 the extra electrons spread widely from each of the search's usual starting structures that settled in PBEsol, whose conduction band lies too low. So three distorted starting structures were relaxed again at a k-point where that band lies 0.46 eV higher. None gave a settled structure with those electrons localised in the gap. A DX centre isn't ruled out.", "These further numbers aren't settled. At a charge of 0 the search for a trapped electron found one that is bound by 0.48 eV, but only 14% of it lies on its leading atom. The distortion that traps the electron costs 0.87 eV, so that its light would peak at 3.17 eV.", "These numbers aren't settled, and are only for information. With the Fermi level at the valence-band top, the formation energy came out at 0.91 eV or less at a charge of 0. A bound isn't a run's energy, but that of the next charge with a weakly bound carrier added.", "O₂ is taken as no richer than at 1000 K and 1 bar, and all else is at 0 K. With the Fermi level less than 3.58 eV above the valence-band top its energy is below zero, so it would form until it had pushed the Fermi level back.", "Only the nearest neighbours are listed, so longer bonds may be left out. HSE06 often makes so wide a gap too narrow, by a few tenths of an eV or, in the widest, by over 2 eV, so levels may lie further from one edge or both than is given, and one just inside the true gap may be missed. The edges' error also passes into the formation energies of charged states, and of those with a shallow or localised carrier.", "The remaining notes are on the crystal's structure and ground state.", "Another structure of this formula, one built by analogy in space group R-3, lies 20 meV per atom below the crystal."]}, "run_times": {"this_property": ["Our DFT code, r²SCAN single point (40 atoms, 3×3×3 k-mesh): 16 s on 4 vCPUs (AMD EPYC).", "Our DFT code, HSE06 single point with band energies (40 atoms, 2×2×2 k-mesh, bands at 1 k-point): 2.9 min on 16 vCPUs (AMD EPYC).", "Our DFT code, r²SCAN single point with band energies (40 atoms, 3×3×3 k-mesh, bands at 4 k-points): 8 s on 16 vCPUs (AMD EPYC).", "Our DFT code, r²SCAN DFPT Γ-point phonons, permittivity and Born charges with their ground state (40 atoms, 3×3×3 k-mesh, further k-points of its own for the field's response): 2.1 min on 16 vCPUs (AMD EPYC).", "pydefect, finite-size charge corrections, 16 runs: 3 to 8 s each on 4 vCPUs (AMD EPYC), summing to 70 s.", "Its runs, timed or not, include those on the perfect crystal, and any on an element, but not those behind its hull of competing phases."]}}